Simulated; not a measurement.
{"formula": "Na(C2H5O2N)(NO3)", "space_group": "Cc", "property": "band gap", "method": {"name": "HSE06, without phonons or spin–orbit coupling, but for the values that name the coupling", "program": "dft"}, "notes": ["The nitrate ion also absorbs light near 4.1 eV, by an excitation within the ion, which a band gap leaves out (in water at 303 nm: Holliman et al., 2017, Sci. Rep. 7, 11105).", "Coordinates of k are in the reciprocal axes of the conventional cell."], "structure": {"cell": {"a": 14.257, "b": 5.23, "c": 9.041, "beta": 119.05}, "sites": [["Na", "4a", 0, 0.2454, 0], ["C", "4a", 0.2216, 0.3073, 0.7894], ["C", "4a", 0.2416, 0.4084, 0.2853], ["O", "4a", 0.0083, 0.0333, 0.277], ["O", "4a", 0.1835, 0.2959, 0.1479], ["O", "4a", 0.3158, 0.3088, 0.4169], ["O", "4a", 0.4831, 0.2378, 0.9551], ["O", "4a", 0.4901, 0.0542, 0.7456], ["N", "4a", 0.2855, 0.1978, 0.9607], ["N", "4a", 0.4938, 0.2529, 0.8253], ["H", "4a", 0.1369, 0.271, 0.7438], ["H", "4a", 0.2436, 0.2099, 0.7039], ["H", "4a", 0.2473, 0.2233, 0.0324], ["H", "4a", 0.2989, 0.0034, 0.9513], ["H", "4a", 0.3584, 0.2875, 1.0208]], "relaxed_in": "r²SCAN", "starting_structure": "a measured one from the Crystallography Open Database"}, "values": {"band_gap_eV": 5.38, "gap_type": "direct", "valence_top_at": "zone-boundary point k = (1, 0, 0)", "conduction_bottom_at": "zone-boundary point k = (1, 0, 0)", "least_direct_gap_eV": 5.38, "band_gap_with_spin_orbit_eV": 5.38}, "ground_state": {"method": "r²SCAN", "program": "dft", "energy_above_hull_meV_per_atom": 343, "band_gap_eV": 3.88, "magnetic_order": "none"}, "notes_on_the_results": {"notes": ["The valence bands are as high at Γ, to within 0.01 eV.", "Spin–orbit coupling doesn't change the gap in r²SCAN on this structure, and so is taken not to change HSE06's."], "on_the_method": {"known_error": "In our tests on crystals other than halides to which it gave 4 to 6 eV, HSE06 missed 14 measured band gaps by 0.4 eV on average, nearly always too narrow, and 28 edges of absorption by as much, either way."}}, "run_times": {"this_property": ["HSE06 single point with band energies (30 atoms, 24 k-points, bands at 3 k-points): 32 s on 16 vCPUs (AMD EPYC).", "r²SCAN+SOC single point with band energies (30 atoms, 36 k-points, with a search for the band edges over many further k-points): 50 s on 16 vCPUs (AMD EPYC).", "Together these used 22 vCPU-minutes.", "Of these, the runs added for a study of the band edges with spin–orbit coupling (methods run: r²SCAN+SOC) used 13 vCPU-minutes.", "A calculation may also rest on runs that weren't added for it."]}}